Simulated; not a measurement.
{"formula": "Y2ScRu3", "space_group": "Cmmm", "property": "optical response and colour of a metal", "method": {"name": "r²SCAN", "program": "dft", "known_error": "In our tests on 21 metals, its reflectance near 633 nm missed the measured one by 4 percentage points in the median, but by 19 to 28 in copper, TiN and AuAl₂, and in an earlier test by 38 in VN."}, "notes": ["The spectrum is that of independent particles, without local fields or spin–orbit coupling. The free electrons' damping isn't calculated, but taken as 0.1 eV. The transitions between bands are smeared by 0.1 eV, and their lifetimes, which would smooth peaks and dips, are left out.", "A reflectance is a flat surface's at normal incidence, and the colour is that of its mirror reflection in daylight. They and ε are means over polarisations. The film is free-standing and has that mean ε, and the sunlight is AM1.5G. The sphere is far smaller than the wavelength, and a value for a range is a mean over photon energy. The dip is the lowest clear local minimum from 390 to 750 nm, and its place is only rough.", "The lowest plasmon is taken as the first energy at which ε₁ rises through zero with an ε₂ under 2, or under 5 if that zero is sharp. The strongest peak of energy loss can lie far higher. Over 8 eV ε₁ often grazes zero, so the plasmon can be many eV wide, and another zero could have counted. Its energy hasn't been tested against measurement."], "values": {"unscreened_plasma_energy_of_free_electrons_eV": 6.33, "least_unscreened_plasma_energy_over_polarisations_eV": 6.15, "polarisation_of_plasmon_and_onset": "none, as they are those of the mean ε", "lowest_plasmon_eV": 11.62, "interband_onset_eV": null, "reflectance_percent": {"450 nm": 36, "550 nm": 43, "633 nm": 41, "650 nm": 41}, "permittivity_at_633_nm": {"ε1": 1.7, "ε2": 11}, "dip_in_reflectance": {"wavelength_nm": 420, "reflectance_percent": 35}, "interband_ε2": {"0.5 eV": 35, "0.75 eV": 13, "1 eV": 6.3, "1.25 eV": 7.3, "1.5 eV": 8.0, "2 eV": 11, "3 eV": 9.3, "5 eV": 10}, "colour_CIELAB": {"L*": 71, "a*": -2, "b*": 7, "C*": 7}, "sunlight_absorbed_by_an_opaque_piece_percent": 40, "daylight_through_a_10_nm_film_percent": 37, "width_of_hyperbolic_range_eV": 0.0, "absorption_of_a_small_sphere_in_water_um2_per_um3": {"400 to 700 nm": 18, "700 to 1350 nm": 9.0}, "mean_interband_ε2_from_800_to_2500_nm": 11}, "structure": {"cell": {"a": 4.701, "b": 14.117, "c": 6.663}, "sites": [["Y", "2a", 0, 0, 0], ["Y", "2d", 0, 0, 0.5], ["Y", "4i", 0, 0.3334, 0], ["Sc", "4j", 0, 0.3304, 0.5], ["Ru", "4l", 0, 0.5, 0.258], ["Ru", "8n", 0, 0.1701, 0.2613]], "relaxed_in": "r²SCAN", "starting_structure": "a calculated one from the Alexandria database"}, "ground_state": {"method": "r²SCAN", "program": "dft", "energy_above_hull_meV_per_atom": 49, "magnetic_order": "none"}, "notes_on_the_results": {"notes": ["The free electrons' plasma energy is 6.33 eV (6.3 along a, 6.2 along b and 6.5 along c). The mean ε₁ first rises through zero at 1.84 eV, but with an ε₂ of 9.5 that is too damped to count as a plasmon. The lowest zero that is sharp, or has little loss, is the plasmon at 11.62 eV.", "Up to 8 eV, the mean ε₂ of the transitions between bands has local peaks of 12 at 2.2 eV and 21 at 4.1 eV. It is already over 1 at 0.3 eV, the lowest energy that is looked at, so no onset is given. A clear window, in which it stays under 1 just above the plasmon, is looked for only where the plasmon lies under 5 eV.", "At 633 nm, depending on the polarisation, it reflects 40% along a, 41% along b and 43% along c, a contrast of 3 points.", "Between 0.5 and 5 eV, a small sphere of it in water absorbs with its most prominent peak at 1.71 eV, where its cross-section for each volume is 21 μm² per μm³ and ε is −3.0 + 8.0i. By 5 eV that cross-section has risen further, to 50. The sphere's plasmon needs ε₁ near −3.5 and a small ε₂."]}, "run_times": {"this_property": ["r²SCAN single point with independent-particle optics (12 atoms, 270 k-points, 135-point k-mesh for the optics, 209 bands, k·p interpolation between the k-points): 3.4 min on 4 vCPUs (Intel Xeon)."]}}